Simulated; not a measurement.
{"formula": "MgAl2O4", "space_group": "P3m1", "property": "spin–orbit splittings at the band edges", "method": {"name": "r²SCAN with spin–orbit coupling", "program": "dft", "known_error": "In our tests on 11 semiconductors with no atom heavier than tellurium, r²SCAN's split-off energies were typically 5% under the measured ones (in Carrier and Wei, arXiv:cond-mat/0403409), while its gaps are usually too narrow, and its spin splittings have had only one test against measurement (Sakano et al., arXiv:1205.3005)."}, "notes": ["The bands, and so the gap, were made self-consistent with spin–orbit coupling, with no atom moved.", "The remaining notes are on the crystal's structure and ground state.", "The gap in r²SCAN is typically 20 to 30% too narrow, by our tests."], "structure": {"cell": {"a": 5.704, "c": 14.024}, "sites": [["Mg", "1a", 0, 0, 0], ["Mg", "1a", 0, 0, 0.2421], ["Mg", "1a", 0, 0, 0.6205], ["Mg", "1b", "1/3", "2/3", 0.2851], ["Mg", "1b", "1/3", "2/3", 0.9123], ["Mg", "1c", "2/3", "1/3", 0.5771], ["Al", "1b", "1/3", "2/3", 0.6653], ["Al", "1c", "2/3", "1/3", 0.335], ["Al", "1c", "2/3", "1/3", 0.9574], ["Al", "3d", 0.1622, 0.8378, 0.4554], ["Al", "3d", 0.4972, 0.5028, 0.1214], ["Al", "3d", 0.8309, 0.1691, 0.79], ["O", "1a", 0, 0, 0.3816], ["O", "1a", 0, 0, 0.8552], ["O", "1b", "1/3", "2/3", 0.0482], ["O", "1b", "1/3", "2/3", 0.5334], ["O", "1c", "2/3", "1/3", 0.2042], ["O", "1c", "2/3", "1/3", 0.7179], ["O", "3d", 0.1634, 0.8366, 0.7129], ["O", "3d", 0.1794, 0.8206, 0.1922], ["O", "3d", 0.4932, 0.5068, 0.3796], ["O", "3d", 0.5191, 0.4809, 0.8681], ["O", "3d", 0.813, 0.187, 0.0434], ["O", "3d", 0.847, 0.153, 0.5282]], "relaxed_in": "r²SCAN", "starting_structure": "a calculated one from the Materials Project"}, "values": {"r²SCAN_gap_without_the_coupling_eV": 5.49, "r²SCAN_gap_with_the_coupling_eV": 5.48, "valence_top_at": "Γ", "conduction_bottom_at": "Γ", "valence_spin_splitting_meV": 0, "valence_spin_splitting_coefficient_α_eV_Å": "under 0.05", "conduction_spin_splitting_meV": 0, "conduction_spin_splitting_coefficient_α_eV_Å": "under 0.05"}, "ground_state": {"method": "r²SCAN", "program": "dft", "energy_above_hull_meV_per_atom": 25, "magnetic_order": "none"}, "notes_on_the_results": {"notes": ["Without the coupling, neither edge is a threefold level that lies clear of the other bands, so no split-off energy is given.", "Spins at the valence edge: the band's two branches lie within 1 meV of each other. Near Γ they have no splitting that is linear in k, or one with a coefficient under 0.05 eV Å.", "Spins at the conduction edge: the band's two branches lie within 1 meV of each other. Near Γ they have no splitting that is linear in k, or one with a coefficient under 0.05 eV Å.", "The remaining notes are on the crystal's structure and ground state.", "The crystal lies 25 meV per atom above another structure of this formula, a measured one (COD 9005807) in space group Fd-3m."]}, "run_times": {"this_property": ["r²SCAN+SOC single point with band energies (42 atoms, 36 k-points, with a search for the band edges over many further k-points): 79 s on 16 vCPUs (AMD EPYC)."]}}